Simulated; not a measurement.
{"series": "Crystals in Pm-3m with 3 Rh and 1 X in the primitive cell: Hall coefficients", "what_changes": "the element X, and at times its site or the structure's type", "about": "These values are gathered from the members' own records, and the series may have further members that aren't given here. A pair of members is compared in the methods that have both. The methods disagree on it if two put it in opposite orders, each by more than any stated margin, and it's otherwise too close to tell if one is within that margin. Signs are counted likewise. A percentage is null where the mean size is within the margin. Agreement between methods doesn't show that they're right.", "quantities": [{"quantity": "the mean weak-field Hall coefficient at 295 K, for equal mean free paths, in 1e-10 m³/C", "methods_and_checks": ["Plane-wave PAW DFT, on perfect crystals at zero pressure, some of which may really be disordered, or stable only at another pressure or temperature. The main method is r²SCAN. Every method takes the main one's 0 K lattice. The transport is semiclassical, and the scattering isn't calculated: all states are assumed to have equal paths. The mean is a third of the Hall tensor's trace, and is negative for electrons. Our Hall coefficients missed their lab check, which was fixed beforehand for equal paths. In 15 nonmagnetic compounds at room temperature, two of them silicides and none an aluminide, the main method's differed from the measured ones by a median 59%, with one sign wrong, and 5 of 14 elements' signs were wrong too. For equal times the compounds' differed by 57%, with no sign wrong. With the phonons' own scattering they differed by 39%, with no sign wrong, in the 14 that gave a value. Most of the measurements are of films or were read off figures, and three doubtful ones were left out. Other studies of three of our worst misses, which we looked for only afterwards, differ from those used by up to tenfold and lie nearer to ours, so these figures may overstate our errors up to twofold."], "members": [{"member": "ScRh3 (Pm-3m)", "note": "In HSE06 the program warned of a possible lower state, with a gap or unpaired spins, though true metals can get that warning too. None was searched for. The mean Hall coefficient's sign depends on the scattering: r²SCAN's for equal paths is the opposite of that for equal times and the phonons' own scattering in r²SCAN, PBEsol and RPBE, and so may be wrong. In r²SCAN its bands' parts of the mean Hall coefficient for equal paths nearly cancel, so unequal scattering could change even its sign.", "r²SCAN": -0.197, "PBEsol": -0.234, "LAK": -0.203, "HSE06": 0.113, "r²SCAN with spin–orbit coupling": -0.116}, {"member": "TiRh3 (Pm-3m)", "r²SCAN": 1.38, "PBEsol": 1.25, "LAK": 1.37, "HSE06": 1.68, "r²SCAN with spin–orbit coupling": 1.4}, {"member": "VRh3 (Pm-3m)", "note": "In HSE06 the program warned of a possible lower state, with a gap or unpaired spins, though true metals can get that warning too. None was searched for. In r²SCAN its bands' parts of the mean Hall coefficient for equal paths nearly cancel, so unequal scattering could change even its sign.", "r²SCAN": 0.68, "PBEsol": 0.846, "LAK": 0.667, "HSE06": 0.693, "r²SCAN with spin–orbit coupling": 0.692}, {"member": "ZrRh3 (Pm-3m)", "r²SCAN": 1.15, "PBEsol": 1.29, "LAK": 1.07, "HSE06": 1.36, "r²SCAN with spin–orbit coupling": 1.21}, {"member": "NbRh3 (Pm-3m)", "note": "In HSE06 the program warned of a possible lower state, with a gap or unpaired spins, though true metals can get that warning too. None was searched for. In r²SCAN its bands' parts of the mean Hall coefficient for equal paths nearly cancel, so unequal scattering could change even its sign.", "r²SCAN": 0.959, "PBEsol": 0.955, "LAK": 0.963, "HSE06": 1.1, "r²SCAN with spin–orbit coupling": 0.964}, {"member": "HfRh3 (Pm-3m)", "r²SCAN": 1.37, "PBEsol": 1.36, "LAK": 1.33, "HSE06": 1.62, "r²SCAN with spin–orbit coupling": 1.41}, {"member": "TaRh3 (Pm-3m)", "note": "In HSE06 the program warned of a possible lower state, with a gap or unpaired spins, though true metals can get that warning too. None was searched for. In r²SCAN its bands' parts of the mean Hall coefficient for equal paths nearly cancel, so unequal scattering could change even its sign.", "r²SCAN": 1.02, "PBEsol": 1.01, "LAK": 1.02, "HSE06": 1.19, "r²SCAN with spin–orbit coupling": 1.01}], "agreement": {"margin": 0.05, "all methods": {"on_each_member's_sign": {"agree": 6, "disagree": 1}, "on_each_pair's_order": {"agree": 17, "disagree": 1, "too_close_to_tell": 3}}, "PBEsol against r²SCAN": {"on_each_member's_sign": {"agree": 7, "disagree": 0}, "on_each_pair's_order": {"agree": 19, "disagree": 0, "too_close_to_tell": 2}, "mean_difference": 0.0164, "mean_absolute_difference_as_percent_of_the_mean_size": 7.4, "mean_absolute_difference_in_changes_between_members_as_percent_of_their_mean_size": 19.8}, "LAK against r²SCAN": {"on_each_member's_sign": {"agree": 7, "disagree": 0}, "on_each_pair's_order": {"agree": 19, "disagree": 0, "too_close_to_tell": 2}, "mean_difference": -0.0207, "mean_absolute_difference_as_percent_of_the_mean_size": 2.3, "mean_absolute_difference_in_changes_between_members_as_percent_of_their_mean_size": 5.4}, "HSE06 against r²SCAN": {"on_each_member's_sign": {"agree": 6, "disagree": 1}, "on_each_pair's_order": {"agree": 20, "disagree": 0, "too_close_to_tell": 1}, "mean_difference": 0.199, "mean_absolute_difference_as_percent_of_the_mean_size": 20.6, "mean_absolute_difference_in_changes_between_members_as_percent_of_their_mean_size": 20.5}, "r²SCAN with spin–orbit coupling against r²SCAN": {"on_each_member's_sign": {"agree": 7, "disagree": 0}, "on_each_pair's_order": {"agree": 19, "disagree": 0, "too_close_to_tell": 2}, "mean_difference": 0.0297, "mean_absolute_difference_as_percent_of_the_mean_size": 3.4, "mean_absolute_difference_in_changes_between_members_as_percent_of_their_mean_size": 6.5}}}, {"quantity": "the mean weak-field Hall coefficient at 295 K, for equal relaxation times, in 1e-10 m³/C", "methods_and_checks": ["Plane-wave PAW DFT, on perfect crystals at zero pressure, some of which may really be disordered, or stable only at another pressure or temperature. The main method is r²SCAN. Every method takes the main one's 0 K lattice. The transport is semiclassical, and the scattering isn't calculated: all states are assumed to have equal times. The mean is a third of the Hall tensor's trace, and is negative for electrons. Our Hall coefficients missed their lab check, which was fixed beforehand for equal paths. In 15 nonmagnetic compounds at room temperature, two of them silicides and none an aluminide, the main method's differed from the measured ones by a median 59%, with one sign wrong, and 5 of 14 elements' signs were wrong too. For equal times the compounds' differed by 57%, with no sign wrong. With the phonons' own scattering they differed by 39%, with no sign wrong, in the 14 that gave a value. Most of the measurements are of films or were read off figures, and three doubtful ones were left out. Other studies of three of our worst misses, which we looked for only afterwards, differ from those used by up to tenfold and lie nearer to ours, so these figures may overstate our errors up to twofold."], "members": [{"member": "ScRh3 (Pm-3m)", "note": "In HSE06 the program warned of a possible lower state, with a gap or unpaired spins, though true metals can get that warning too. None was searched for. The mean Hall coefficient's sign depends on the scattering: r²SCAN's for equal paths is the opposite of that for equal times and the phonons' own scattering in r²SCAN, PBEsol and RPBE, and so may be wrong. In r²SCAN its bands' parts of the mean Hall coefficient for equal paths nearly cancel, so unequal scattering could change even its sign.", "r²SCAN": 1.16, "PBEsol": 1.11, "LAK": 1.18, "HSE06": 1.44, "r²SCAN with spin–orbit coupling": 1.58}, {"member": "TiRh3 (Pm-3m)", "r²SCAN": 2.04, "PBEsol": 2.0, "LAK": 2.06, "HSE06": 2.36, "r²SCAN with spin–orbit coupling": 2.07}, {"member": "VRh3 (Pm-3m)", "note": "In HSE06 the program warned of a possible lower state, with a gap or unpaired spins, though true metals can get that warning too. None was searched for. In r²SCAN its bands' parts of the mean Hall coefficient for equal paths nearly cancel, so unequal scattering could change even its sign.", "r²SCAN": 3.08, "PBEsol": 2.98, "LAK": 3.17, "HSE06": 3.37, "r²SCAN with spin–orbit coupling": 3.07}, {"member": "ZrRh3 (Pm-3m)", "r²SCAN": 1.81, "PBEsol": 1.85, "LAK": 1.82, "HSE06": 1.97, "r²SCAN with spin–orbit coupling": 1.85}, {"member": "NbRh3 (Pm-3m)", "note": "In HSE06 the program warned of a possible lower state, with a gap or unpaired spins, though true metals can get that warning too. None was searched for. In r²SCAN its bands' parts of the mean Hall coefficient for equal paths nearly cancel, so unequal scattering could change even its sign.", "r²SCAN": 2.79, "PBEsol": 2.61, "LAK": 2.92, "HSE06": 3.12, "r²SCAN with spin–orbit coupling": 2.8}, {"member": "HfRh3 (Pm-3m)", "r²SCAN": 1.93, "PBEsol": 1.96, "LAK": 1.95, "HSE06": 2.14, "r²SCAN with spin–orbit coupling": 1.95}, {"member": "TaRh3 (Pm-3m)", "note": "In HSE06 the program warned of a possible lower state, with a gap or unpaired spins, though true metals can get that warning too. None was searched for. In r²SCAN its bands' parts of the mean Hall coefficient for equal paths nearly cancel, so unequal scattering could change even its sign.", "r²SCAN": 2.87, "PBEsol": 2.65, "LAK": 2.96, "HSE06": 3.2, "r²SCAN with spin–orbit coupling": 2.8}], "agreement": {"margin": 0.05, "all methods": {"on_each_member's_sign": {"agree": 7, "disagree": 0}, "on_each_pair's_order": {"agree": 19, "disagree": 0, "too_close_to_tell": 2}}, "PBEsol against r²SCAN": {"on_each_member's_sign": {"agree": 7, "disagree": 0}, "on_each_pair's_order": {"agree": 19, "disagree": 0, "too_close_to_tell": 2}, "mean_difference": -0.0743, "mean_absolute_difference_as_percent_of_the_mean_size": 4.2, "mean_absolute_difference_in_changes_between_members_as_percent_of_their_mean_size": 14.4}, "LAK against r²SCAN": {"on_each_member's_sign": {"agree": 7, "disagree": 0}, "on_each_pair's_order": {"agree": 20, "disagree": 0, "too_close_to_tell": 1}, "mean_difference": 0.0543, "mean_absolute_difference_as_percent_of_the_mean_size": 2.4, "mean_absolute_difference_in_changes_between_members_as_percent_of_their_mean_size": 6.5}, "HSE06 against r²SCAN": {"on_each_member's_sign": {"agree": 7, "disagree": 0}, "on_each_pair's_order": {"agree": 21, "disagree": 0}, "mean_difference": 0.274, "mean_absolute_difference_as_percent_of_the_mean_size": 12.2, "mean_absolute_difference_in_changes_between_members_as_percent_of_their_mean_size": 9.0}, "r²SCAN with spin–orbit coupling against r²SCAN": {"on_each_member's_sign": {"agree": 7, "disagree": 0}, "on_each_pair's_order": {"agree": 20, "disagree": 0, "too_close_to_tell": 1}, "mean_difference": 0.0629, "mean_absolute_difference_as_percent_of_the_mean_size": 3.8, "mean_absolute_difference_in_changes_between_members_as_percent_of_their_mean_size": 18.2}}}, {"quantity": "the mean weak-field Hall coefficient at 295 K, for the phonons' own scattering, in 1e-10 m³/C", "methods_and_checks": ["Plane-wave PAW DFT, on perfect crystals at zero pressure, some of which may really be disordered, or stable only at another pressure or temperature. The main method is r²SCAN. The linearised Boltzmann equation was solved at 295 K, at each functional's own 0 K lattice and without spin–orbit coupling, with harmonic phonons and their couplings from density-functional perturbation theory. It leaves out thermal expansion, anharmonicity, defects and all other scattering. The mean is a third of the Hall tensor's trace, and is negative for electrons. Our Hall coefficients missed their lab check, which was fixed beforehand for equal paths. In 15 nonmagnetic compounds at room temperature, two of them silicides and none an aluminide, the main method's differed from the measured ones by a median 59%, with one sign wrong, and 5 of 14 elements' signs were wrong too. For equal times the compounds' differed by 57%, with no sign wrong. With the phonons' own scattering they differed by 39%, with no sign wrong, in the 14 that gave a value. Most of the measurements are of films or were read off figures, and three doubtful ones were left out. Other studies of three of our worst misses, which we looked for only afterwards, differ from those used by up to tenfold and lie nearer to ours, so these figures may overstate our errors up to twofold."], "members": [{"member": "ScRh3 (Pm-3m)", "note": "In HSE06 the program warned of a possible lower state, with a gap or unpaired spins, though true metals can get that warning too. None was searched for.", "r²SCAN": 2.15, "PBEsol": 2.01, "RPBE": 2.23}, {"member": "TiRh3 (Pm-3m)", "r²SCAN": 2.57, "PBEsol": 2.53, "RPBE": 2.65}, {"member": "VRh3 (Pm-3m)", "note": "In HSE06 the program warned of a possible lower state, with a gap or unpaired spins, though true metals can get that warning too. None was searched for.", "r²SCAN": 3.58, "PBEsol": 3.34, "RPBE": 3.64}, {"member": "ZrRh3 (Pm-3m)", "r²SCAN": 2.38, "PBEsol": 2.47, "RPBE": 2.5}, {"member": "NbRh3 (Pm-3m)", "note": "In HSE06 the program warned of a possible lower state, with a gap or unpaired spins, though true metals can get that warning too. None was searched for.", "r²SCAN": 3.82, "PBEsol": 3.54, "RPBE": 3.75}, {"member": "HfRh3 (Pm-3m)", "r²SCAN": 2.61, "PBEsol": 2.71, "RPBE": 2.78}, {"member": "TaRh3 (Pm-3m)", "note": "In HSE06 the program warned of a possible lower state, with a gap or unpaired spins, though true metals can get that warning too. None was searched for.", "r²SCAN": 3.96, "PBEsol": 3.65, "RPBE": 3.87}], "agreement": {"margin": 0.05, "all methods": {"on_each_member's_sign": {"agree": 7, "disagree": 0}, "on_each_pair's_order": {"agree": 20, "disagree": 0, "too_close_to_tell": 1}}, "PBEsol against r²SCAN": {"on_each_member's_sign": {"agree": 7, "disagree": 0}, "on_each_pair's_order": {"agree": 20, "disagree": 0, "too_close_to_tell": 1}, "mean_difference": -0.117, "mean_absolute_difference_as_percent_of_the_mean_size": 5.7, "mean_absolute_difference_in_changes_between_members_as_percent_of_their_mean_size": 23.3}, "RPBE against r²SCAN": {"on_each_member's_sign": {"agree": 7, "disagree": 0}, "on_each_pair's_order": {"agree": 20, "disagree": 0, "too_close_to_tell": 1}, "mean_difference": 0.05, "mean_absolute_difference_as_percent_of_the_mean_size": 3.2, "mean_absolute_difference_in_changes_between_members_as_percent_of_their_mean_size": 12.7}}}, {"quantity": "the transverse magnetoresistance at 295 K, in 10 T and for a path of 10 nm, in %", "methods_and_checks": ["Plane-wave PAW DFT, on perfect crystals at zero pressure, some of which may really be disordered, or stable only at another pressure or temperature. The main method is r²SCAN. Every method takes the main one's 0 K lattice. The transport is semiclassical, and the scattering isn't calculated: all states are assumed to have equal paths. It's a mean over three axes at right angles, and has no lab check."], "members": [{"member": "ScRh3 (Pm-3m)", "note": "In HSE06 the program warned of a possible lower state, with a gap or unpaired spins, though true metals can get that warning too. None was searched for.", "r²SCAN": 0.99, "PBEsol": 1.2, "LAK": 0.76, "HSE06": 0.67, "r²SCAN with spin–orbit coupling": 0.7}, {"member": "TiRh3 (Pm-3m)", "r²SCAN": 0.41, "PBEsol": 0.53, "LAK": 0.31, "HSE06": 0.28, "r²SCAN with spin–orbit coupling": 0.37}, {"member": "VRh3 (Pm-3m)", "note": "In HSE06 the program warned of a possible lower state, with a gap or unpaired spins, though true metals can get that warning too. None was searched for.", "r²SCAN": 0.45, "PBEsol": 0.49, "LAK": 0.41, "HSE06": 0.44, "r²SCAN with spin–orbit coupling": 0.44}, {"member": "ZrRh3 (Pm-3m)", "r²SCAN": 0.4, "PBEsol": 0.51, "LAK": 0.36, "HSE06": 0.3, "r²SCAN with spin–orbit coupling": 0.29}, {"member": "NbRh3 (Pm-3m)", "note": "In HSE06 the program warned of a possible lower state, with a gap or unpaired spins, though true metals can get that warning too. None was searched for.", "r²SCAN": 0.31, "PBEsol": 0.33, "LAK": 0.3, "HSE06": 0.28, "r²SCAN with spin–orbit coupling": 0.29}, {"member": "HfRh3 (Pm-3m)", "r²SCAN": 0.35, "PBEsol": 0.53, "LAK": 0.3, "HSE06": 0.31, "r²SCAN with spin–orbit coupling": 0.3}, {"member": "TaRh3 (Pm-3m)", "note": "In HSE06 the program warned of a possible lower state, with a gap or unpaired spins, though true metals can get that warning too. None was searched for.", "r²SCAN": 0.32, "PBEsol": 0.33, "LAK": 0.32, "HSE06": 0.29, "r²SCAN with spin–orbit coupling": 0.3}], "agreement": {"margin": 0.01, "all methods": {"on_each_member's_sign": {"agree": 7, "disagree": 0}, "on_each_pair's_order": {"agree": 8, "disagree": 7, "too_close_to_tell": 6}}, "PBEsol against r²SCAN": {"on_each_member's_sign": {"agree": 7, "disagree": 0}, "on_each_pair's_order": {"agree": 14, "disagree": 4, "too_close_to_tell": 3}, "mean_difference": 0.0986, "mean_absolute_difference_as_percent_of_the_mean_size": 21.4, "mean_absolute_difference_in_changes_between_members_as_percent_of_their_mean_size": 42.4}, "LAK against r²SCAN": {"on_each_member's_sign": {"agree": 7, "disagree": 0}, "on_each_pair's_order": {"agree": 14, "disagree": 1, "too_close_to_tell": 6}, "mean_difference": -0.0671, "mean_absolute_difference_as_percent_of_the_mean_size": 14.6, "mean_absolute_difference_in_changes_between_members_as_percent_of_their_mean_size": 37.3}, "HSE06 against r²SCAN": {"on_each_member's_sign": {"agree": 7, "disagree": 0}, "on_each_pair's_order": {"agree": 14, "disagree": 1, "too_close_to_tell": 6}, "mean_difference": -0.0943, "mean_absolute_difference_as_percent_of_the_mean_size": 20.4, "mean_absolute_difference_in_changes_between_members_as_percent_of_their_mean_size": 50.8}, "r²SCAN with spin–orbit coupling against r²SCAN": {"on_each_member's_sign": {"agree": 7, "disagree": 0}, "on_each_pair's_order": {"agree": 14, "disagree": 0, "too_close_to_tell": 7}, "mean_difference": -0.0771, "mean_absolute_difference_as_percent_of_the_mean_size": 16.7, "mean_absolute_difference_in_changes_between_members_as_percent_of_their_mean_size": 44.5}}}]}